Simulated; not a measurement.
{"formula": "LaCuW2O8", "space_group": "P-1", "property": "surface energy and band edges", "of": {"face": "(1 0 0)", "termination": "O, with O at 0.62 Å and LaO at 0.81 Å beneath it as cut"}, "method": {"name": "r²SCAN on a slab, with HSE06 for the band edges that are marked so", "program": "dft", "known_error": "In our tests on ten faces, ionisation energies were on average 0.4 eV off in HSE06 and 0.8 in r²SCAN, and up to 1.1 and 1.7 too low (MgO), and seven faces' affinities 0.3 and 0.4 eV off on average, and up to 0.9 and 1.2; the surface energy is untested."}, "notes": ["The cut breaks 7.8 La–O (2.48 to 2.64 Å) and 3.9 Cu–O (1.86 Å) bonds per nm², for the two new faces together.", "The slab is bare and stoichiometric. A learned potential (PET-OMat) chose its cut and starting positions, from which r²SCAN relaxed it, with its middle held. A reconstruction may have been missed.", "The values leave out spin–orbit coupling.", "The remaining notes are on the crystal's structure and ground state.", "r²SCAN binds monovalent Cu in oxides too weakly against divalent Cu and the metal, by about 0.1 eV for each Cu atom in our test against measurement. So it makes Cu₂O unstable against CuO and Cu, though the real one is stable.", "r²SCAN puts Cu's and Ag's filled d levels too high, so such a compound's gap is typically 0.8 to 1.5 eV too narrow, and can close."], "caution": "Some of these results are doubtful; see the notes after them.", "structure": {"cell": {"a": 7.235, "b": 7.453, "c": 7.653, "alpha": 115.33, "beta": 115.44, "gamma": 90.98}, "sites": [["La", "2i", 0.1797, 0.2823, 0.4537], ["Cu", "2i", 0.2252, 0.6914, -0.0341], ["W", "2i", 0.2703, 0.2999, 0.0312], ["W", "2i", 0.3565, 0.9002, 0.7074], ["O", "2i", 0.052, 0.3092, 0.0883], ["O", "2i", 0.1495, 0.9962, 0.8041], ["O", "2i", 0.1802, 0.6476, 0.5567], ["O", "2i", 0.1987, 0.371, 0.8189], ["O", "2i", 0.2942, 0.9856, 0.5136], ["O", "2i", 0.3883, 0.1683, 0.2531], ["O", "2i", 0.4611, 0.5292, 0.2636], ["O", "2i", 0.4814, 0.8261, 0.0116]], "relaxed_in": "r²SCAN", "starting_structure": "a measured one from the Crystallography Open Database", "slab": {"atoms": 72, "thickness_A": 19.0, "surface_cell": {"a": 7.45, "b": 7.65, "gamma": 115.3}}}, "values": {"surface_energy_J_per_m2": 0.5, "ionisation_energy_eV": 4.73, "electron_affinity_eV": 3.23, "ionisation_energy_hse06_eV": 5.58, "electron_affinity_hse06_eV": 2.88, "gap_at_face_eV": 1.5, "tensile_surface_stress_averaged_over_directions_N_per_m": 0.7, "outer_atoms_move_out_from_slab_middle_A": {"O": -0.02}}, "ground_state": {"method": "r²SCAN", "program": "dft", "energy_above_hull_meV_per_atom": 13, "magnetic_order": "none"}, "notes_on_the_results": {"notes": ["Relaxing forms new Cu–O bonds of 1.97 Å in place of severed ones.", "It moves Cu atoms by up to 1.1 Å, so the values are of a face that has rearranged, and may no longer end as it was cut."]}, "run_times": {"this_property": ["The learned potential PET-OMat, first guess at the structure, which DFT may not use (24 atoms): 10 s on 4 vCPUs (AMD EPYC).", "The learned potential PET-OMat, screening and relaxations of candidate slabs, 3 runs (at most 128 atoms): from 3.4 min (1 face) to 17 min (15 faces) on 16 vCPUs (AMD EPYC), summing to 24 min.", "r²SCAN relaxation in a fixed cell (48 atoms, 9 k-points, cell with vacuum, 7 steps): 4 s on one H100 GPU.", "r²SCAN relaxation in a fixed cell, 4 runs (9 k-points, cell with vacuum): from 34 s (48 atoms, 7 steps) to 67 s (72 atoms, 8 steps) on 16 vCPUs (AMD EPYC), summing to 3.5 min.", "r²SCAN relaxation in a fixed cell (48 atoms, 9 k-points, cell with vacuum, 7 steps): 1.7 min on 4 vCPUs (AMD EPYC).", "r²SCAN single point, 4 runs: from 11 s (24 atoms, 36 k-points) to 35 s (48 atoms, 9 k-points, cell with vacuum) on 4 vCPUs, summing to 87 s.", "r²SCAN single point, 8 runs (cell with vacuum): from 9 s (48 atoms, 4 k-points) to 27 s (72 atoms, 9 k-points) on 16 vCPUs (AMD EPYC), summing to 2.4 min.", "r²SCAN single point with band energies, 3 runs (72 atoms, 9 k-points, bands at 20 k-points, cell with vacuum): 42 to 55 s each on 16 vCPUs (AMD EPYC), summing to 2.5 min.", "r²SCAN single point with band energies, 2 runs (24 atoms, bands at 1 k-point): 14 s (3×3×3 k-mesh) and 17 s (36 k-points) on 4 vCPUs (AMD EPYC).", "HSE06 single point with band energies (24 atoms, 36 k-points, bands at 3 k-points): 49 s on 16 vCPUs (AMD EPYC).", "HSE06 single point, 3 runs (48 atoms, 4 k-points, cell with vacuum): 49 to 63 s each on 16 vCPUs (AMD EPYC), summing to 2.8 min.", "Together these used 9.7 vCPU-hours and 4 s of an H100.", "These runs were for 3 cuts of its faces together."]}}